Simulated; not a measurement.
{"formula": "Fr2HBr", "space_group": "R-3m", "property": "refractive index and optical absorption", "method": {"name": "r²SCAN+rVV10 by independent particles, moved to HSE06's gap, without excitons, local fields, phonons or spin–orbit coupling", "program": "dft", "known_error": "In our tests on 54 crystals with direct gaps over 1.2 eV, it missed the refractive index measured below the gap by 3% on average, while Abbe numbers were about a quarter too high, and absorption near the edge was often only half the measured."}, "notes": ["The onsets share the error of HSE06's gap. In our tests on 150 semiconductors to which it gave 1 to 4 eV, HSE06 missed the measured gap by 0.3 eV on average, and was up to about 1 eV too narrow in ionic ones.", "Coordinates of k are in the reciprocal axes of the conventional cell.", "The remaining notes are on the crystal's structure and ground state.", "Nearly all the compounds of Fr from which the hull is built are copies of like elements' compounds, so a missing competing phase is likelier than usual.", "The gap in r²SCAN+rVV10 is typically 20 to 30% too narrow, by our tests."], "structure": {"cell": {"a": 4.835, "c": 24.338}, "sites": [["Fr", "6c", 0, 0, 0.2625], ["H", "3a", 0, 0, 0], ["Br", "3b", 0, 0, 0.5]], "relaxed_in": "r²SCAN+rVV10", "starting_structure": "a guess, made by putting other elements into another crystal's structure, with its cell estimated from like compounds, by learned potentials and a fit to DFT's volumes"}, "values": {"refractive_index_at_long_wavelengths": 1.71, "electronic_permittivity": 2.93, "refractive_index_at_589_nm": 1.75, "refractive_index_at_589_nm_by_polarisation": {"across c": 1.75, "along c": 1.76}, "birefringence_at_long_wavelengths": 0.012, "birefringence_at_589_nm": 0.015, "abbe_number": 23, "onset_of_direct_absorption_at_1_per_μm_eV": 3.92, "onset_above_band_gap_eV": 0.26, "onset_of_direct_absorption_at_10_per_μm_eV": 4.38, "direct_absorption_at_589_nm_per_μm": 0, "efficiency_of_an_ideal_solar_cell_0.5_μm_thick_by_direct_absorption_percent": 0.1}, "ground_state": {"method": "r²SCAN+rVV10", "program": "dft", "energy_above_hull_meV_per_atom": 41, "magnetic_order": "none"}, "notes_on_the_results": {"notes": ["Every transition is moved up by 0.67 eV, which makes the least direct gap 3.87 eV, as in HSE06. The band gap in HSE06 is 3.65 eV, and without phonons nothing is absorbed between the two.", "The transition across r²SCAN+rVV10's least direct gap, at the zone-boundary point k = (0, 0, 1.5), is allowed: its Kane energy 2|p|²/m is 1.77 eV, as a mean over polarisations (0.00 across c and 5.3 along c).", "Some polarisation reaches 1 per μm at 3.87 eV, and at 4.20 eV all of them do, a spread of 0.32 eV. By axis, it is first reached at 4.20 eV across c and 3.87 eV along c.", "Up to 11 eV, the mean ε₂, smoothed by 0.1 eV, has 5 peaks, of which the lowest in energy and the most prominent are 1.8 at 4.9 eV, 4.0 at 7.0 eV, 2.4 at 8.1 eV and 2.3 at 10.5 eV."]}, "run_times": {"this_property": ["HSE06 single point with band energies (4 atoms, 64 k-points, bands at 3 k-points): 7 s on 16 vCPUs (AMD EPYC).", "r²SCAN+rVV10 single point with independent-particle optics, 2 runs (4 atoms, 108 k-points): 12 s (1 k-point for the optics, 12 empty bands) and 2.8 min (28 empty bands, k·p interpolation between the k-points) on 4 vCPUs (Intel Xeon).", "Together these used 14 vCPU-minutes."]}}